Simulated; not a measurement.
{"formula": "LiSr2ReO6", "space_group": "I4/m", "property": "Seebeck coefficient against doping and temperature", "of": {"carriers": "holes"}, "method": {"name": "Boltzmann equation at a constant relaxation time, on r²SCAN's bands with spin–orbit coupling", "program": "The DFT code and BoltzTraP2 26.3.1", "known_error": "In our only tests with gaps over 1 eV in r²SCAN, on three oxides and TiCoSb, whose gaps reach 2.2 eV, it fell short of all 14 measured coefficients, typically by a third."}, "notes": ["BoltzTraP2 interpolated the bands from 193 k-points that symmetry leaves distinct, and misses further points near the edges by about 1 meV.", "Each mass is that of one parabolic band with as many holes and the same conductivity or Seebeck coefficient.", "The values without an axis are for grains of all orientations side by side.", "While one sign of carrier conducts, the coefficient depends on how the relaxation time changes with energy, and not on its length. The second set of values has scattering in proportion to the density of states, which in doped crystals missed measurements by more, nearly always falling short, and sometimes had the wrong sign.", "Doping only moves the Fermi level in the static crystal's bands, which is crude at 10²¹ per cm³. Phonon drag and polarons are left out, and whether the crystal can be so doped or so heated isn't calculated.", "The remaining notes are on the crystal's structure and ground state.", "The gap in r²SCAN is typically 20 to 30% too narrow, by our tests."], "caution": "Some of these results are doubtful; see the notes after them.", "values": {"net_doping_per_cm3": [1e+18, 1e+19, 1e+20, 1e+21], "seebeck_coefficient_microvolt_per_K": {"300 K": [779, 580, 382, 188], "600 K": [843, 644, 446, 249], "900 K": [879, 681, 483, 285]}, "seebeck_coefficient_with_scattering_by_density_of_states_microvolt_per_K": {"300 K": [746, 547, 350, 161], "600 K": [815, 617, 418, 222], "900 K": [856, 658, 460, 262]}, "seebeck_coefficient_by_axis_microvolt_per_K": {"a": {"300 K": [788, 590, 392, 198], "600 K": [851, 653, 455, 257], "900 K": [886, 688, 489, 291]}, "c": {"300 K": [770, 572, 373, 178], "600 K": [832, 634, 436, 239], "900 K": [871, 673, 474, 277]}}, "conductivity_over_relaxation_time_1e18_per_ohm_m_s": {"300 K": [0.0093, 0.093, 0.93, 9.0], "600 K": [0.0077, 0.077, 0.76, 7.4], "900 K": [0.0064, 0.064, 0.64, 6.2]}, "conductivity_over_relaxation_time_by_axis_1e18_per_ohm_m_s": {"a": {"300 K": [0.007, 0.07, 0.7, 6.9], "600 K": [0.0062, 0.062, 0.62, 6.1], "900 K": [0.0053, 0.053, 0.53, 5.2]}, "c": {"300 K": [0.014, 0.14, 1.4, 13], "600 K": [0.011, 0.11, 1.1, 10], "900 K": [0.0084, 0.084, 0.84, 8.1]}}, "fermi_level_below_the_valence_band_top_eV": {"300 K": [-0.18, -0.12, -0.06, 0.01], "600 K": [-0.4, -0.28, -0.16, -0.04], "900 K": [-0.65, -0.47, -0.29, -0.1]}, "conductivity_mass_in_electron_masses": {"300 K": [3.0, 3.0, 3.0, 3.1], "600 K": [3.7, 3.7, 3.7, 3.8], "900 K": [4.4, 4.4, 4.4, 4.6]}, "seebeck_mass_in_electron_masses": {"300 K": [9.1, 9.1, 9.1, 8.6], "600 K": [7.5, 7.5, 7.5, 7.2], "900 K": [6.6, 6.6, 6.6, 6.5]}, "highest_power_factor_over_relaxation_time_1e10_W_per_m_K2_s": {"300 K": 32, "600 K": 46, "900 K": 50}, "doping_at_that_power_factor_per_cm3": {"300 K": 1e+21, "600 K": 1e+21, "900 K": 1e+21}, "seebeck_coefficient_at_that_power_factor_microvolt_per_K": {"300 K": 188, "600 K": 249, "900 K": 285}, "gap_of_these_bands_eV": 2.31}, "structure": {"cell": {"a": 5.527, "c": 7.969}, "sites": [["Li", "2a", 0, 0, 0], ["Sr", "4d", 0, 0.5, 0.25], ["Re", "2b", 0, 0, 0.5], ["O", "4e", 0, 0, 0.2643], ["O", "8h", 0.2245, 0.3033, 0]], "relaxed_in": "r²SCAN", "starting_structure": "a calculated one from the Materials Project"}, "ground_state": {"method": "r²SCAN", "program": "dft", "energy_above_hull_meV_per_atom": 0, "magnetic_order": "none"}, "notes_on_the_results": {"notes": ["The bands have a gap of 2.31 eV, against a gap of 2.34 eV without spin–orbit coupling.", "Within 0.3 eV of their top, the valence bands have maxima at Γ (one valley, shared by 2 bands), at the zone-boundary point k = (0, 0, 1) (one valley, 0.02 eV lower) and at a point near k = (0, 0, 0.29) (2 valleys, 0.15 eV lower). Here k is in the reciprocal axes of the conventional cell. Valleys with a barrier of under 15 meV between them count as one.", "The highest power factor is sought among the dopings of 10¹⁷ to 10²¹ per cm³ that give the coefficient the carriers' own sign, and leave the Fermi level within 0.5 eV of the gap. At 300, 600 and 900 K it is still rising at one of those limits."]}, "run_times": {"this_property": ["r²SCAN+SOC single point with band energies, 2 runs (10 atoms, 4×4×4 k-mesh): 9 s (bands at 48 k-points) and 19 s (bands at 177 k-points) on 16 vCPUs (AMD EPYC).", "BoltzTraP2, band interpolation and Boltzmann transport (10 atoms, 12 bands, 193 irreducible k-points): 8 s on 4 vCPUs (AMD EPYC).", "BoltzTraP2, band interpolation and search for valleys (10 atoms, 12 bands, 193 irreducible k-points): 3 s on 4 vCPUs (AMD EPYC).", "Together these used 8.2 vCPU-minutes."]}}